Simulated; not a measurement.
{"formula": "SrH2", "space_group": "P6_3/mmc", "property": "relaxed structure and formation energy", "method": {"name": "r²SCAN", "program": "dft", "known_error": "On compounds other than oxides and halides in our tests, it missed measured formation enthalpies by 0.06 eV per atom and volumes by 1.6% on average. Its competing phases and elements may have used any of our builds. Put on one zero, their energies agreed within 0.13 meV per atom in nine of ten, but about one magnetic run in fifty ended in another state."}, "notes": ["A learned potential took the relaxation's first steps, and DFT finished it. No distortion of lower symmetry was looked for, except any that an order of spins or orbitals brings, so the crystal may be unstable against one.", "The hull is built from a list of measured and predicted phases of these elements, in the same method. Most of those were relaxed by a learned potential and then loosely by DFT, which in a few left the potential's cell as it was.", "The formation energy leaves out zero-point energy, which matters with so much hydrogen.", "A label such as H1 counts that element's sites, in the structure's order.", "The formation energy is relative to fcc Sr (ferromagnetic in r²SCAN, unlike the real metal; the moments lower that metal by about 8 meV per Sr atom) and H₂ molecules.", "A real form can lie above another if it is made at high pressure or temperature. DFT can also misrank two forms, as r²SCAN puts rutile above anatase, and hcp Co above bcc.", "The gap in r²SCAN is typically 20 to 30% too narrow, by our tests."], "structure": {"cell": {"a": 4.107, "c": 5.698}, "sites": [["Sr", "2c", "1/3", "2/3", 0.25], ["H", "2a", 0, 0, 0], ["H", "2d", "1/3", "2/3", 0.75]], "relaxed_in": "r²SCAN", "before_relaxation": {"source": "a calculated one from the Materials Project", "space_group": "Cmcm", "cell": {"a": 4.091, "b": 7.171, "c": 5.731}, "sites": [["Sr", "4c", 0, 0.338, 0.25], ["H", "4a", 0, 0, 0], ["H", "4c", 0, 0.6683, 0.25]]}}, "values": {"formation_energy_eV_per_atom": -0.616, "energy_above_hull_meV_per_atom": 45, "cohesive_energy_eV_per_atom": 2.77, "band_gap_eV": 1.82, "gap_is_direct": false, "least_direct_gap_eV": 3.51, "density_g_per_cm3": 3.58, "volume_Å3_per_atom": 13.87, "magnetic_order": "none", "dimensions_of_bonding": 3, "is_polar": false, "nearest_neighbours_Å": {"Sr–H": 2.37}, "neighbours": {"Sr": "11 H (3 at 2.37, 6 at 2.77 and 2 at 2.85 Å)", "H1": "6 Sr at 2.77 Å", "H2": "5 Sr (3 at 2.37 and 2 at 2.85 Å)"}, "shortest_distances_of_other_pairs_Å": {"Sr–Sr": 3.71}, "lowest_mixture_of_other_formulas": [{"formula": "H2", "share_of_atoms": 0.556}, {"formula": "Sr3H", "space_group": "Fd-3m", "share_of_atoms": 0.444, "formation_energy_eV_per_atom": -0.198, "structure_is_from": "Alexandria"}], "energy_above_that_mixture_meV_per_atom": -528}, "measured": ["The measured bulk modulus is 42.4 GPa, extrapolated to zero pressure from above about 7 GPa, at room temperature, by x-ray diffraction under compression, on a powder (Nakano et al., Science and Technology of Advanced Materials, 2026).", "Measured on SrH2 (Pnma): cohesive energy 2.69 eV per atom.", "Measured on SrH2 (distorted PbCl2 type, Pnma): density 3.27 g/cm³.", "Measured on SrH2 (orthorhombic, Pnma): density 3.26 g/cm³.", "Measured on SrH2 (Pnma): formation enthalpy -180.1 kJ/mol.", "Measured on SrH2 (Pnma): formation enthalpy -180.5 kJ/mol (298 K).", "Measured on SrH2 (distorted PbCl2 type, Pnma): formation enthalpy -42.3 kcal/mol, or -0.611 eV/atom.", "Measured on SrH2 (Pnma): volume 14.93 Å³/atom (293 K, diffraction)."], "notes_on_the_results": {"notes": ["The crystal's relaxation began in space group Cmcm with 6 atoms in the primitive cell, and ended within 0.03 Å of the higher symmetry of space group P6_3/mmc.", "Through its 11 H, Sr shares faces with 12 Sr, and corners with 8 Sr.", "The crystal lies 45 meV per atom above another structure of this formula, a measured one (COD 4030810) in space group Pnma. That structure has a formation energy of −0.661 eV per atom and 14.9 Å³ per atom, and is listed with 12 atoms in its primitive cell. On its own mesh of k-points, that structure's gap is 3.7 eV in r²SCAN.", "The relaxed crystal is itself among the listed phases, one from the Materials Project, and the Materials Project or the COD lists a sample in that entry's space group, which needn't be the relaxed crystal's.", "No moments survive from a start with parallel spins.", "The band gap is indirect, from Γ to H. The least direct gap lies at a point near k = (0, 0, 0.2). Here k is in the reciprocal axes of the conventional cell."]}, "run_times": {"relaxation_and_ground_state": ["r²SCAN single point (6 atoms, 96 k-points, spin-polarised): 6 s on 4 vCPUs (AMD EPYC).", "r²SCAN relaxation, 2 runs (6 atoms): 9 s (96 k-points, 6 steps) and 10 s (480 k-points, 4 steps) on 4 vCPUs (AMD EPYC).", "r²SCAN single point with band energies, 2 runs (6 atoms, 96 k-points): 5 s (bands at 19 k-points) and 6 s (bands at 134 k-points) on 4 vCPUs (AMD EPYC).", "Together these used 2.4 vCPU-minutes."]}}